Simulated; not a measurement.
{"formula": "K2SiP2", "space_group": "Ibam", "property": "Seebeck coefficient against doping and temperature", "of": {"carriers": "holes"}, "method": {"name": "Boltzmann equation at a constant relaxation time, on HSE06's bands with spin–orbit coupling, as our own script fitted them to its levels and r²SCAN's", "program": "The DFT code and BoltzTraP2 26.3.1", "known_error": "In our only tests with gaps over 1 eV in r²SCAN, on three oxides and TiCoSb, whose gaps reach 2.2 eV, it fell short of all 14 measured coefficients, typically by a third."}, "notes": ["BoltzTraP2 interpolated the bands from 239 k-points that symmetry leaves distinct, and misses further points near the edges by about 2 meV.", "Each mass is that of one parabolic band with as many holes and the same conductivity or Seebeck coefficient.", "While one sign of carrier conducts, the coefficient depends on how the relaxation time changes with energy, and not on its length. The second set of values has scattering in proportion to the density of states, which in doped crystals missed measurements by more, nearly always falling short, and sometimes had the wrong sign.", "The highest power factor is sought among the dopings of 10¹⁷ to 10²¹ per cm³ that give the coefficient the carriers' own sign, and leave the Fermi level within 0.5 eV of the gap.", "Doping only moves the Fermi level in the static crystal's bands, which is crude at 10²¹ per cm³. Phonon drag and polarons are left out, and whether the crystal can be so doped or so heated isn't calculated.", "The remaining notes are on the crystal's structure and ground state.", "The gap in r²SCAN+rVV10 is typically 20 to 30% too narrow, by our tests."], "caution": "Some of these results are doubtful; see the notes after them.", "values": {"net_doping_per_cm3": [1e+18, 1e+19, 1e+20, 1e+21], "seebeck_coefficient_microvolt_per_K": {"300 K": [571, 374, 192, 60], "600 K": [668, 470, 276, 98], "900 K": [710, 512, 314, 122]}, "seebeck_coefficient_with_scattering_by_density_of_states_microvolt_per_K": {"300 K": [500, 304, 126, 62], "600 K": [614, 417, 229, 106], "900 K": [684, 486, 293, 131]}, "seebeck_coefficient_by_axis_microvolt_per_K": {"a": {"300 K": [545, 348, 159, 20], "600 K": [619, 421, 225, 44], "900 K": [662, 464, 267, 89]}, "b": {"300 K": [545, 348, 160, 3], "600 K": [614, 416, 219, 25], "900 K": [646, 448, 250, 47]}, "c": {"300 K": [578, 381, 200, 66], "600 K": [678, 480, 286, 104], "900 K": [718, 520, 322, 127]}}, "conductivity_over_relaxation_time_1e18_per_ohm_m_s": {"300 K": [0.026, 0.26, 2.5, 19], "600 K": [0.022, 0.22, 2.2, 18], "900 K": [0.02, 0.2, 2.0, 17]}, "conductivity_over_relaxation_time_by_axis_1e18_per_ohm_m_s": {"a": {"300 K": [0.0036, 0.035, 0.32, 1.3], "600 K": [0.0022, 0.022, 0.21, 1.1], "900 K": [0.0016, 0.016, 0.15, 0.94]}, "b": {"300 K": [0.013, 0.13, 1.2, 4.5], "600 K": [0.0082, 0.082, 0.75, 3.6], "900 K": [0.0056, 0.056, 0.52, 2.9]}, "c": {"300 K": [0.061, 0.6, 5.9, 53], "600 K": [0.056, 0.56, 5.5, 51], "900 K": [0.052, 0.52, 5.2, 49]}}, "fermi_level_below_the_valence_band_top_eV": {"300 K": [-0.11, -0.04, 0.03, 0.16], "600 K": [-0.27, -0.15, -0.03, 0.15], "900 K": [-0.46, -0.28, -0.1, 0.14]}, "conductivity_mass_in_electron_masses": {"300 K": [1.1, 1.1, 1.1, 1.4], "600 K": [1.3, 1.3, 1.3, 1.5], "900 K": [1.4, 1.4, 1.4, 1.6]}, "seebeck_mass_in_electron_masses": {"300 K": [1.8, 1.8, 1.9, 2.0], "600 K": [1.9, 1.9, 1.9, 1.8], "900 K": [1.8, 1.8, 1.8, 1.5]}, "highest_power_factor_over_relaxation_time_1e10_W_per_m_K2_s": {"300 K": 10, "600 K": 22, "900 K": 30}, "doping_at_that_power_factor_per_cm3": {"300 K": 3e+20, "600 K": 4e+20, "900 K": 5e+20}, "seebeck_coefficient_at_that_power_factor_microvolt_per_K": {"300 K": 120, "600 K": 164, "900 K": 176}, "gap_of_these_bands_eV": 1.98}, "structure": {"cell": {"a": 6.805, "b": 12.898, "c": 6.071}, "sites": [["K", "8j", 0.1603, 0.3536, 0], ["Si", "4a", 0, 0, 0.25], ["P", "8j", 0.1666, 0.0968, 0]], "relaxed_in": "r²SCAN+rVV10", "starting_structure": "a calculated one from the Materials Project"}, "ground_state": {"method": "r²SCAN+rVV10", "program": "dft", "energy_above_hull_meV_per_atom": 0, "magnetic_order": "none"}, "notes_on_the_results": {"notes": ["The bands are r²SCAN's, corrected by a fit to HSE06's own levels at 47 k-points. Near the edges the fit misses a point that is left out of it by about 1 meV, on average.", "The bands have a gap of 1.98 eV, against a gap of 1.53 eV in r²SCAN with spin–orbit coupling.", "Within 0.3 eV of their top, the valence bands have maxima at the zone-boundary point k = (0, 1, 0) (one valley). Here k is in the reciprocal axes of the conventional cell. Valleys with a barrier of under 15 meV between them count as one.", "The values without an axis are for grains of all orientations side by side. It can conduct under 5% as well along a as it does at best, so the coefficient there is of little use."]}, "run_times": {"this_property": ["r²SCAN single point, 2 runs (10 atoms): 6 s (32 k-points) and 10 s (147 k-points) on 4 vCPUs (AMD EPYC).", "r²SCAN single point with band energies, 3 runs (10 atoms, 32 k-points): from 7 s (bands at 10 k-points) to 14 s (bands at 64 k-points) on 4 vCPUs (AMD EPYC), summing to 30 s.", "r²SCAN+SOC single point with band energies, 4 runs (10 atoms, 32 k-points): from 7 s (bands at 8 k-points) to 39 s (bands at 149 k-points) on 16 vCPUs, summing to 80 s.", "Gaussian-process model of a hybrid's correction to the bands, 3 runs: 1 to 2 s each on 4 vCPUs (AMD EPYC), summing to 4 s.", "HSE06+SOC single point with band energies, 2 runs (10 atoms, 3×3×3 k-mesh, light settings): 81 s (bands at 17 k-points) and 1.7 min (bands at 22 k-points) on 16 vCPUs (AMD EPYC).", "BoltzTraP2, band interpolation and Boltzmann transport (10 atoms, 6 bands, 239 irreducible k-points): 5 s on 4 vCPUs (AMD EPYC).", "BoltzTraP2, band interpolation and search for valleys (10 atoms, 6 bands, 239 irreducible k-points): 3 s on 4 vCPUs (AMD EPYC).", "Together these used 75 vCPU-minutes."]}}